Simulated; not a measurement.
{"material": "amorphous Sc₀.₈Ca₀.₂O₁.₄ on In₂AsP", "family": "amorphous insulators on silicon, germanium and other cubic channels", "design": {"channel": "In2AsP", "host": "Sc", "guest": "Ca", "share": 0.2, "nitrogen": 0}, "what": "one periodic stack of amorphous Sc₀.₈Ca₀.₂O₁.₄ and In₂AsP(001), with two interfaces", "formula": "Ca13In48Sc52As20O103P20", "method": "A stack is periodic, with two abrupt interfaces on In₂AsP(001), and has no native oxide, interlayer, hydrogen or fixed charge. Both of the channel's faces end in In. The insulator has just enough extra anions to take the electrons of the faces' cut bonds. The channel is an unstrained, ordered cell of eight atoms, and not a random alloy. The insulator was melted and quenched between the faces by the learned potential PET-MAD, with every mass set to 25 u, under restraints that keep the channel whole, its back bonds free of anions, the anions apart and the film unpolarised. Then r²SCAN relaxed it for up to about eight steps at one k-point, with the channel's inner planes held, and lined up the two sides by the potentials at their atoms. The insulator's edges are medians over 6 cells of the glass alone, which PET-MAD quenched and r²SCAN relaxed. They are from PBE0 with 1/ε∞ of exact exchange, in one snapshot of PET-MAD's zero-point and 300 K vibrations. The channel's edges are HSE06's at r²SCAN's lattice, with the valence edge raised as spin–orbit coupling raises r²SCAN's. The code is our DFT code, but for the channel's lattice and spin–orbit shift and the glass's ε∞, which are VASP's.", "check_against_measurements": {"summary": "This method failed its check, against internal photoemission from one group on 12 channels and photoemission from seven groups on silicon. Between channels, a change in the insulator's conduction edge over the channel's valence edge was 0.68 eV off (root mean square), where 0.5 was allowed and predicting no change gives 0.70. A change of insulator was 0.69 eV off for electrons, against 0.64, and 0.87 for holes, against 0.92. Without silica, both were about twice as far off as predicting no change. Against internal photoemission, the conduction edges of insulators other than silica lay 0.5 eV too low on silicon, on average, and 0.5 eV too high on germanium. Barriers for holes were 0.7 eV too high on average, and Al₂O₃'s and HfO₂'s on silicon 0.9 to 2.3 eV too high. Nine of the alloy channels weren't compared, SiGe among them. The channel's gap, which the barrier for electrons subtracts, is unchecked, as are the density, the permittivity and the bonds.", "properties": {}}, "caveats": ["The potential feels no long-range field, and it sets where the ions near the interface end up, and so the interface's dipole. Melting eight pairs again in r²SCAN moved their mean barriers by up to 0.7 eV, and the standard errors leave that out.", "A stack has a gap if r²SCAN gives it over 0.3 eV at its one k-point. The others are averaged in, and the mean is unsound if they are the majority.", "By our own rule, a cell is partly crystallised if its cations' strongest Bragg peak is over half a perfect crystal's. Glassy ones have 0.15 to 0.4 of it, and some lie between.", "The hybrid's gaps of these glasses can miss those of real films by about 2 eV either way. Silica's is 9.9 eV against a measured 8.9 (Afanas'ev and Stesmans, 2000)."], "this_stack": {"electron_barrier_ev": 2.88, "hole_barrier_ev": 2.247, "r2scan_gap_at_one_k_point_ev": 1.237}, "mean_of_all_stacks": {"electron_barrier_ev": 2.957, "hole_barrier_ev": 2.17, "percent_with_a_gap": 100.0}, "partly_crystallised": false, "strongest_bragg_peak_of_the_cations": 0.191, "mean_atom_of_the_channel_faces": {"bonds_to_insulator_anions": 2.312, "bonds_to_insulator_cations": 0.125, "bonds_along_the_face": 0.0, "share_with_under_four_bonds": 0.0}, "largest_force_left_ev_angstrom": 0.087, "quench_ps": 14.1, "structure_from_learned_potential": {"lattice_angstrom": [[12.012, 0.0, 0.0], [0.0, 12.012, 0.0], [0.0, 0.0, 33.14]], "sites_fractional": [["In", 0.0232, 0.0291, 0.4502], ["In", 0.2316, 0.2712, 0.4589], ["In", 0.9444, 0.5194, 0.4718], ["In", 0.2254, 0.7131, 0.4529], ["In", 0.5385, 0.0111, 0.4532], ["In", 0.7509, 0.2541, 0.4639], ["In", 0.5116, 0.5056, 0.4476], ["In", 0.722, 0.7228, 0.4703], ["P", 0.1086, 0.3879, 0.4116], ["As", 0.3766, 0.1333, 0.4175], ["P", 0.1315, 0.8754, 0.4126], ["As", 0.3679, 0.617, 0.4045], ["P", 0.6329, 0.3683, 0.4112], ["As", 0.8721, 0.1332, 0.4084], ["P", 0.6324, 0.8655, 0.4107], ["As", 0.8583, 0.6333, 0.4122], ["In", 0.0083, 0.254, 0.3639], ["In", 0.2529, 0.005, 0.3652], ["In", 0.0018, 0.7505, 0.3651], ["In", 0.2346, 0.4888, 0.3621], ["In", 0.502, 0.2482, 0.3645], ["In", 0.747, 0.9983, 0.3641], ["In", 0.5054, 0.7524, 0.3634], ["In", 0.7478, 0.5006, 0.3633], ["P", 0.125, 0.125, 0.3171], ["As", 0.375, 0.375, 0.3171], ["P", 0.125, 0.625, 0.3171], ["As", 0.375, 0.875, 0.3171], ["P", 0.625, 0.125, 0.3171], ["As", 0.875, 0.375, 0.3171], ["P", 0.625, 0.625, 0.3171], ["As", 0.875, 0.875, 0.3171], ["In", 0.004, 0.0, 0.2718], ["In", 0.246, 0.25, 0.2718], ["In", 0.004, 0.5, 0.2718], ["In", 0.246, 0.75, 0.2718], ["In", 0.504, 0.0, 0.2718], ["In", 0.746, 0.25, 0.2718], ["In", 0.504, 0.5, 0.2718], ["In", 0.746, 0.75, 0.2718], ["P", 0.125, 0.375, 0.2265], ["As", 0.375, 0.125, 0.2265], ["P", 0.125, 0.875, 0.2265], ["As", 0.375, 0.625, 0.2265], ["P", 0.625, 0.375, 0.2265], ["As", 0.875, 0.125, 0.2265], ["P", 0.625, 0.875, 0.2265], ["As", 0.875, 0.625, 0.2265], ["In", 0.004, 0.25, 0.1812], ["In", 0.246, 0.0, 0.1812], ["In", 0.004, 0.75, 0.1812], ["In", 0.246, 0.5, 0.1812], ["In", 0.504, 0.25, 0.1812], ["In", 0.746, 0.0, 0.1812], ["In", 0.504, 0.75, 0.1812], ["In", 0.746, 0.5, 0.1812], ["P", 0.125, 0.125, 0.1359], ["As", 0.375, 0.375, 0.1359], ["P", 0.125, 0.625, 0.1359], ["As", 0.375, 0.875, 0.1359], ["P", 0.625, 0.125, 0.1359], ["As", 0.875, 0.375, 0.1359], ["P", 0.625, 0.625, 0.1359], ["As", 0.875, 0.875, 0.1359], ["In", 0.0047, 0.0024, 0.0877], ["In", 0.2465, 0.2481, 0.0898], ["In", 0.0066, 0.4978, 0.0923], ["In", 0.2479, 0.7538, 0.0899], ["In", 0.5131, 0.9988, 0.0878], ["In", 0.7465, 0.243, 0.0894], ["In", 0.4977, 0.5076, 0.0919], ["In", 0.7492, 0.7474, 0.0912], ["P", 0.1192, 0.3743, 0.0441], ["As", 0.3924, 0.1411, 0.0438], ["P", 0.144, 0.8874, 0.0416], ["As", 0.3795, 0.6347, 0.0428], ["P", 0.6241, 0.3842, 0.05], ["As", 0.8657, 0.1132, 0.0389], ["P", 0.6362, 0.8622, 0.0408], ["As", 0.8955, 0.635, 0.0469], ["In", 0.9752, 0.2736, 0.0003], ["In", 0.2887, 0.0011, 0.9973], ["In", 0.0429, 0.7399, 0.9998], ["In", 0.2422, 0.5069, 0.0035], ["In", 0.4843, 0.3049, 0.9997], ["In", 0.7943, 0.9248, 0.9942], ["In", 0.512, 0.7463, 0.9915], ["In", 0.7508, 0.513, 0.0112], ["Ca", 0.282, 0.8181, 0.5644], ["Ca", 0.5659, 0.6492, 0.7709], ["Sc", 0.453, 0.6284, 0.5282], ["O", 0.2791, 0.868, 0.6365], ["O", 0.5198, 0.0373, 0.7814], ["Sc", 0.1327, 0.0719, 0.9214], ["Ca", 0.908, 0.2797, 0.6612], ["Sc", 0.8053, 0.5865, 0.6741], ["O", 0.8425, 0.6345, 0.5111], ["O", 0.8915, 0.6743, 0.8092], ["O", 0.027, 0.1794, 0.9517], ["O", 0.2146, 0.8135, 0.7269], ["O", 0.6153, 0.8959, 0.8335], ["Sc", 0.0465, 0.059, 0.5501], ["Sc", 0.7048, 0.2364, 0.7917], ["O", 0.5493, 0.3803, 0.674], ["Ca", 0.6886, 0.1339, 0.6849], ["Sc", 0.6617, 0.407, 0.7265], ["Sc", 0.8995, 0.6035, 0.8697], ["Sc", 0.3364, 0.7672, 0.6813], ["Sc", 0.5368, 0.6733, 0.6153], ["O", 0.5327, 0.5296, 0.888], ["O", 0.7825, 0.9584, 0.9337], ["Sc", 0.4432, 0.1834, 0.7408], ["O", 0.3508, 0.2699, 0.6978], ["O", 0.9557, 0.314, 0.591], ["Ca", 0.7631, 0.6658, 0.5752], ["O", 0.4781, 0.4519, 0.5085], ["O", 0.4671, 0.7691, 0.5657], ["O", 0.6105, 0.2365, 0.7417], ["Sc", 0.1405, 0.9696, 0.6348], ["O", 0.7213, 0.0229, 0.5664], ["O", 0.2332, 0.447, 0.665], ["Sc", 0.8305, 0.7209, 0.7454], ["Ca", 0.4431, 0.4014, 0.813], ["O", 0.6508, 0.6358, 0.8334], ["Sc", 0.8398, 0.9416, 0.6037], ["O", 0.3115, 0.2939, 0.6008], ["O", 0.1923, 0.9852, 0.566], ["Sc", 0.7973, 0.2495, 0.5711], ["O", 0.5289, 0.4726, 0.7536], ["O", 0.7671, 0.4285, 0.5755], ["O", 0.4262, 0.7613, 0.7418], ["O", 0.9861, 0.0176, 0.8906], ["Sc", 0.2912, 0.1288, 0.574], ["Sc", 0.4584, 0.9529, 0.8317], ["Ca", 0.9017, 0.4936, 0.7688], ["O", 0.8883, 0.1587, 0.7125], ["O", 0.6336, 0.9618, 0.7214], ["Sc", 0.1327, 0.5987, 0.9077], ["O", 0.3964, 0.6129, 0.8122], ["O", 0.8838, 0.3491, 0.4847], ["O", 0.5043, 0.7414, 0.9254], ["O", 0.0349, 0.386, 0.738], ["O", 0.0219, 0.462, 0.5258], ["Sc", 0.0708, 0.7551, 0.704], ["O", 0.7546, 0.5098, 0.9042], ["Ca", 0.8647, 0.1197, 0.9276], ["Sc", 0.463, 0.9268, 0.7357], ["Sc", 0.7281, 0.3659, 0.9326], ["O", 0.5335, 0.3496, 0.5895], ["Sc", 0.4431, 0.2731, 0.6451], ["O", 0.1575, 0.7467, 0.812], ["O", 0.1162, 0.4803, 0.5944], ["O", 0.3959, 0.6346, 0.6501], ["Sc", 0.0166, 0.2848, 0.5181], ["O", 0.3768, 0.819, 0.8624], ["Sc", 0.6471, 0.6449, 0.9165], ["O", 0.8196, 0.2753, 0.8952], ["O", 0.9003, 0.156, 0.5327], ["Sc", 0.6665, 0.8623, 0.6721], ["O", 0.8306, 0.3714, 0.9799], ["Ca", 0.9839, 0.7641, 0.5196], ["O", 0.8044, 0.3351, 0.7633], ["Sc", 0.2048, 0.1713, 0.6928], ["O", 0.3594, 0.4078, 0.9737], ["Sc", 0.388, 0.8891, 0.9187], ["Sc", 0.2856, 0.6993, 0.7758], ["O", 0.6651, 0.5842, 0.6408], ["O", 0.5642, 0.3319, 0.9439], ["O", 0.0235, 0.4844, 0.8866], ["O", 0.1321, 0.6119, 0.969], ["O", 0.8809, 0.8851, 0.8404], ["O", 0.0933, 0.2564, 0.6619], ["Ca", 0.9341, 0.9824, 0.6989], ["O", 0.9613, 0.9533, 0.5056], ["O", 0.4104, 0.8903, 0.9789], ["O", 0.1315, 0.2045, 0.5624], ["O", 0.7807, 0.7531, 0.6888], ["O", 0.6486, 0.6179, 0.9757], ["Sc", 0.4202, 0.4313, 0.9168], ["O", 0.1227, 0.0135, 0.693], ["O", 0.9324, 0.836, 0.9682], ["O", 0.1371, 0.1562, 0.7516], ["Ca", 0.2003, 0.2143, 0.8115], ["O", 0.3947, 0.2055, 0.5311], ["O", 0.2211, 0.9218, 0.9217], ["Sc", 0.1213, 0.5046, 0.7061], ["O", 0.437, 0.027, 0.8856], ["Sc", 0.6772, 0.971, 0.7816], ["Sc", 0.9008, 0.857, 0.9063], ["Sc", 0.0211, 0.7148, 0.6155], ["Sc", 0.4064, 0.0077, 0.6464], ["O", 0.347, 0.0383, 0.7176], ["O", 0.7862, 0.7297, 0.8928], ["O", 0.9026, 0.7984, 0.5819], ["O", 0.7817, 0.4185, 0.6775], ["O", 0.2335, 0.3855, 0.5093], ["O", 0.1237, 0.6999, 0.5682], ["O", 0.1476, 0.6561, 0.6604], ["Sc", 0.7929, 0.009, 0.5119], ["O", 0.9859, 0.024, 0.6046], ["Sc", 0.5379, 0.1369, 0.5437], ["O", 0.3673, 0.2534, 0.7851], ["Sc", 0.9433, 0.0447, 0.8309], ["Ca", 0.2056, 0.9048, 0.8496], ["O", 0.57, 0.644, 0.4813], ["O", 0.302, 0.691, 0.5089], ["Sc", 0.5896, 0.8878, 0.5566], ["O", 0.7145, 0.8041, 0.7733], ["Sc", 0.7373, 0.78, 0.8343], ["O", 0.5081, 0.1322, 0.6649], ["Sc", 0.1974, 0.9792, 0.7512], ["O", 0.022, 0.8429, 0.6554], ["O", 0.7454, 0.57, 0.7374], ["O", 0.9739, 0.6135, 0.7156], ["Sc", 0.3645, 0.3708, 0.5474], ["Sc", 0.4159, 0.6553, 0.8693], ["O", 0.0999, 0.1628, 0.4831], ["O", 0.9935, 0.23, 0.8217], ["O", 0.2996, 0.5674, 0.8999], ["Sc", 0.1747, 0.5545, 0.5325], ["O", 0.2631, 0.0981, 0.6362], ["O", 0.6201, 0.3402, 0.8278], ["O", 0.8512, 0.4605, 0.8352], ["O", 0.7789, 0.977, 0.6572], ["Sc", 0.6156, 0.422, 0.5449], ["O", 0.2099, 0.1227, 0.871], ["O", 0.9643, 0.8317, 0.7456], ["Sc", 0.351, 0.1653, 0.8984], ["Sc", 0.0054, 0.8034, 0.805], ["O", 0.7902, 0.0872, 0.8011], ["O", 0.2392, 0.5713, 0.7396], ["O", 0.6887, 0.0905, 0.4755], ["O", 0.0707, 0.9718, 0.803], ["O", 0.715, 0.8474, 0.5167], ["O", 0.4509, 0.0507, 0.5888], ["O", 0.328, 0.5372, 0.5668], ["O", 0.0176, 0.7145, 0.8909], ["O", 0.5147, 0.9905, 0.5152], ["O", 0.7425, 0.2408, 0.6269], ["Sc", 0.6823, 0.4791, 0.8481], ["Ca", 0.3897, 0.468, 0.7068], ["Sc", 0.9754, 0.2387, 0.7545], ["O", 0.3167, 0.9444, 0.7938], ["Sc", 0.248, 0.5599, 0.624], ["Sc", 0.6676, 0.4058, 0.632], ["O", 0.9048, 0.5922, 0.6211], ["O", 0.6522, 0.8112, 0.6101], ["O", 0.4809, 0.8678, 0.6733], ["O", 0.3731, 0.3205, 0.8781], ["Sc", 0.9401, 0.3469, 0.863], ["O", 0.0922, 0.6346, 0.483], ["Sc", 0.1418, 0.3166, 0.6105], ["O", 0.6673, 0.2625, 0.5278], ["O", 0.5828, 0.5832, 0.5667], ["O", 0.2784, 0.1257, 0.9508], ["Sc", 0.9438, 0.4717, 0.5793]]}, "structure_after_r2scan": {"lattice_angstrom": [[12.012, 0.0, 0.0], [0.0, 12.012, 0.0], [0.0, 0.0, 33.14]], "sites_fractional": [["In", 0.0167, 0.0267, 0.4475], ["In", 0.2297, 0.264, 0.4605], ["In", 0.9328, 0.5165, 0.4693], ["In", 0.2153, 0.7095, 0.4511], ["In", 0.5344, 0.0115, 0.4562], ["In", 0.745, 0.2483, 0.4616], ["In", 0.5012, 0.5028, 0.4455], ["In", 0.7129, 0.719, 0.4669], ["P", 0.1081, 0.3837, 0.4121], ["As", 0.375, 0.1317, 0.418], ["P", 0.1292, 0.8752, 0.411], ["As", 0.3612, 0.6172, 0.403], ["P", 0.6286, 0.3683, 0.4102], ["As", 0.8693, 0.1327, 0.4057], ["P", 0.6238, 0.8646, 0.4111], ["As", 0.8553, 0.6345, 0.4099], ["In", 0.0084, 0.2534, 0.3638], ["In", 0.2532, 0.0049, 0.3653], ["In", 0.0007, 0.7493, 0.3645], ["In", 0.231, 0.4847, 0.3622], ["In", 0.4996, 0.2461, 0.3646], ["In", 0.7429, 0.9946, 0.3648], ["In", 0.5021, 0.7501, 0.3635], ["In", 0.7456, 0.4988, 0.363], ["P", 0.125, 0.125, 0.3171], ["As", 0.375, 0.375, 0.3171], ["P", 0.125, 0.625, 0.3171], ["As", 0.375, 0.875, 0.3171], ["P", 0.625, 0.125, 0.3171], ["As", 0.875, 0.375, 0.3171], ["P", 0.625, 0.625, 0.3171], ["As", 0.875, 0.875, 0.3171], ["In", 0.004, 0.0, 0.2718], ["In", 0.246, 0.25, 0.2718], ["In", 0.004, 0.5, 0.2718], ["In", 0.246, 0.75, 0.2718], ["In", 0.504, 0.0, 0.2718], ["In", 0.746, 0.25, 0.2718], ["In", 0.504, 0.5, 0.2718], ["In", 0.746, 0.75, 0.2718], ["P", 0.125, 0.375, 0.2265], ["As", 0.375, 0.125, 0.2265], ["P", 0.125, 0.875, 0.2265], ["As", 0.375, 0.625, 0.2265], ["P", 0.625, 0.375, 0.2265], ["As", 0.875, 0.125, 0.2265], ["P", 0.625, 0.875, 0.2265], ["As", 0.875, 0.625, 0.2265], ["In", 0.004, 0.25, 0.1812], ["In", 0.246, 0.0, 0.1812], ["In", 0.004, 0.75, 0.1812], ["In", 0.246, 0.5, 0.1812], ["In", 0.504, 0.25, 0.1812], ["In", 0.746, 0.0, 0.1812], ["In", 0.504, 0.75, 0.1812], ["In", 0.746, 0.5, 0.1812], ["P", 0.125, 0.125, 0.1359], ["As", 0.375, 0.375, 0.1359], ["P", 0.125, 0.625, 0.1359], ["As", 0.375, 0.875, 0.1359], ["P", 0.625, 0.125, 0.1359], ["As", 0.875, 0.375, 0.1359], ["P", 0.625, 0.625, 0.1359], ["As", 0.875, 0.875, 0.1359], ["In", 0.0027, 0.003, 0.0873], ["In", 0.2458, 0.2483, 0.0891], ["In", 0.0053, 0.4983, 0.0913], ["In", 0.247, 0.7529, 0.0895], ["In", 0.5133, 0.9988, 0.0877], ["In", 0.746, 0.243, 0.089], ["In", 0.4961, 0.5087, 0.0914], ["In", 0.7481, 0.7478, 0.0905], ["P", 0.1139, 0.3706, 0.0427], ["As", 0.3957, 0.1445, 0.0435], ["P", 0.1402, 0.8852, 0.0413], ["As", 0.374, 0.6314, 0.0412], ["P", 0.6227, 0.3852, 0.0494], ["As", 0.8603, 0.1099, 0.0381], ["P", 0.6296, 0.8593, 0.0399], ["As", 0.8938, 0.6358, 0.0455], ["In", 0.9675, 0.2706, 0.9984], ["In", 0.289, 0.9995, 0.0004], ["In", 0.0395, 0.74, 0.9971], ["In", 0.233, 0.5058, 0.0016], ["In", 0.4807, 0.312, 0.9985], ["In", 0.789, 0.9201, 0.9931], ["In", 0.5024, 0.7456, 0.9892], ["In", 0.7473, 0.5152, 0.0097], ["Ca", 0.2695, 0.8144, 0.5617], ["Ca", 0.5454, 0.6409, 0.7677], ["Sc", 0.4415, 0.6269, 0.5258], ["O", 0.2629, 0.8651, 0.6338], ["O", 0.4984, 0.0242, 0.7754], ["Sc", 0.118, 0.0584, 0.922], ["Ca", 0.8876, 0.2735, 0.66], ["Sc", 0.7869, 0.5803, 0.6717], ["O", 0.8287, 0.6296, 0.5081], ["O", 0.8724, 0.6672, 0.8066], ["O", 0.014, 0.1724, 0.9504], ["O", 0.1939, 0.8037, 0.7251], ["O", 0.5944, 0.8951, 0.8314], ["Sc", 0.0379, 0.0576, 0.5459], ["Sc", 0.689, 0.2331, 0.7895], ["O", 0.5276, 0.3653, 0.6678], ["Ca", 0.6749, 0.1259, 0.6836], ["Sc", 0.6446, 0.3993, 0.724], ["Sc", 0.883, 0.5975, 0.8671], ["Sc", 0.3136, 0.7603, 0.6785], ["Sc", 0.5209, 0.672, 0.6129], ["O", 0.5191, 0.5252, 0.8856], ["O", 0.7697, 0.9524, 0.9328], ["Sc", 0.4301, 0.1691, 0.7357], ["O", 0.3313, 0.2558, 0.6926], ["O", 0.939, 0.3115, 0.5906], ["Ca", 0.7482, 0.6566, 0.5727], ["O", 0.4627, 0.4483, 0.5053], ["O", 0.4594, 0.7687, 0.5624], ["O", 0.5943, 0.2296, 0.7395], ["Sc", 0.1202, 0.9635, 0.6326], ["O", 0.7247, 0.0098, 0.5653], ["O", 0.2085, 0.4402, 0.6613], ["Sc", 0.8088, 0.7137, 0.7441], ["Ca", 0.4243, 0.3913, 0.8093], ["O", 0.6304, 0.6307, 0.8304], ["Sc", 0.8369, 0.9292, 0.6029], ["O", 0.2932, 0.2955, 0.5994], ["O", 0.1848, 0.9852, 0.5614], ["Sc", 0.7863, 0.2452, 0.5686], ["O", 0.5087, 0.4654, 0.7487], ["O", 0.7507, 0.4239, 0.5722], ["O", 0.406, 0.7603, 0.74], ["O", 0.9711, 0.0082, 0.8888], ["Sc", 0.2702, 0.1328, 0.5724], ["Sc", 0.4341, 0.9529, 0.8288], ["Ca", 0.8829, 0.4872, 0.7671], ["O", 0.8712, 0.1529, 0.7117], ["O", 0.627, 0.9517, 0.7181], ["Sc", 0.1191, 0.5957, 0.9043], ["O", 0.3803, 0.6041, 0.8089], ["O", 0.8759, 0.3467, 0.4813], ["O", 0.4891, 0.7359, 0.9223], ["O", 0.0168, 0.3802, 0.7369], ["O", 0.0073, 0.4602, 0.5238], ["Sc", 0.0494, 0.7486, 0.701], ["O", 0.7405, 0.5061, 0.9019], ["Ca", 0.8524, 0.1137, 0.926], ["Sc", 0.4593, 0.9164, 0.7281], ["Sc", 0.7215, 0.3633, 0.9314], ["O", 0.5167, 0.3309, 0.5812], ["Sc", 0.4274, 0.2492, 0.6404], ["O", 0.1408, 0.7428, 0.8074], ["O", 0.0982, 0.4823, 0.5921], ["O", 0.378, 0.6319, 0.6466], ["Sc", 0.0086, 0.2839, 0.5148], ["O", 0.3605, 0.8155, 0.8572], ["Sc", 0.633, 0.6398, 0.9153], ["O", 0.8103, 0.2709, 0.8939], ["O", 0.8911, 0.1556, 0.5291], ["Sc", 0.6559, 0.8571, 0.6677], ["O", 0.8253, 0.3739, 0.9782], ["Ca", 0.9715, 0.7598, 0.5169], ["O", 0.7825, 0.3339, 0.7599], ["Sc", 0.1825, 0.1649, 0.6903], ["O", 0.3505, 0.4067, 0.9719], ["Sc", 0.3699, 0.8828, 0.9157], ["Sc", 0.2663, 0.6854, 0.7725], ["O", 0.6468, 0.5782, 0.6383], ["O", 0.5573, 0.335, 0.9424], ["O", 0.0099, 0.4815, 0.8836], ["O", 0.1243, 0.6099, 0.9658], ["O", 0.8585, 0.8797, 0.8383], ["O", 0.0718, 0.254, 0.661], ["Ca", 0.9137, 0.9754, 0.6997], ["O", 0.9549, 0.9496, 0.5023], ["O", 0.4001, 0.887, 0.9758], ["O", 0.1145, 0.2058, 0.561], ["O", 0.7636, 0.7459, 0.6867], ["O", 0.6408, 0.6185, 0.9746], ["Sc", 0.4072, 0.4281, 0.9142], ["O", 0.1005, 0.0043, 0.6907], ["O", 0.9259, 0.8332, 0.9659], ["O", 0.1189, 0.1467, 0.7486], ["Ca", 0.2034, 0.1722, 0.8082], ["O", 0.3689, 0.206, 0.5267], ["O", 0.2041, 0.9067, 0.9176], ["Sc", 0.1005, 0.4959, 0.7041], ["O", 0.4174, 0.0231, 0.8834], ["Sc", 0.6583, 0.9645, 0.7797], ["Sc", 0.8862, 0.8515, 0.9038], ["Sc", 0.0072, 0.706, 0.6125], ["Sc", 0.3815, 0.0028, 0.6471], ["O", 0.3271, 0.0169, 0.7134], ["O", 0.7701, 0.7241, 0.8906], ["O", 0.8906, 0.7868, 0.5778], ["O", 0.7599, 0.4115, 0.6742], ["O", 0.2165, 0.3847, 0.5083], ["O", 0.112, 0.6983, 0.5655], ["O", 0.137, 0.6575, 0.6578], ["Sc", 0.7896, 0.0062, 0.51], ["O", 0.9779, 0.017, 0.5999], ["Sc", 0.5156, 0.158, 0.5465], ["O", 0.3535, 0.246, 0.7792], ["Sc", 0.922, 0.0396, 0.8293], ["Ca", 0.1819, 0.8959, 0.8484], ["O", 0.5634, 0.6375, 0.4801], ["O", 0.2912, 0.6903, 0.5067], ["Sc", 0.5919, 0.8863, 0.5533], ["O", 0.6934, 0.7969, 0.7719], ["Sc", 0.7141, 0.7767, 0.8332], ["O", 0.4903, 0.1151, 0.6716], ["Sc", 0.1778, 0.9698, 0.7485], ["O", 0.9981, 0.8363, 0.6518], ["O", 0.7272, 0.5631, 0.7347], ["O", 0.9571, 0.6042, 0.7113], ["Sc", 0.3491, 0.3722, 0.5463], ["Sc", 0.4041, 0.6508, 0.8656], ["O", 0.0933, 0.158, 0.4818], ["O", 0.9703, 0.2191, 0.8188], ["O", 0.2865, 0.5636, 0.8959], ["Sc", 0.1596, 0.5511, 0.5306], ["O", 0.2385, 0.0933, 0.6347], ["O", 0.6025, 0.3383, 0.8244], ["O", 0.8352, 0.4531, 0.8334], ["O", 0.7681, 0.9728, 0.6547], ["Sc", 0.6027, 0.4174, 0.54], ["O", 0.1917, 0.1205, 0.8737], ["O", 0.9444, 0.8217, 0.7434], ["Sc", 0.3339, 0.1594, 0.8998], ["Sc", 0.9847, 0.7978, 0.803], ["O", 0.7692, 0.0819, 0.7987], ["O", 0.2232, 0.5594, 0.7363], ["O", 0.692, 0.0812, 0.4701], ["O", 0.045, 0.9645, 0.8004], ["O", 0.7062, 0.8462, 0.5118], ["O", 0.433, 0.0932, 0.5952], ["O", 0.3128, 0.5361, 0.5645], ["O", 0.0027, 0.7114, 0.8865], ["O", 0.5121, 0.0039, 0.5194], ["O", 0.7228, 0.2345, 0.6232], ["Sc", 0.6639, 0.4749, 0.8463], ["Ca", 0.3684, 0.4459, 0.7031], ["Sc", 0.9641, 0.2308, 0.7535], ["O", 0.2793, 0.9825, 0.7982], ["Sc", 0.2328, 0.5569, 0.6217], ["Sc", 0.6481, 0.3997, 0.6284], ["O", 0.8877, 0.5861, 0.6189], ["O", 0.645, 0.8035, 0.6066], ["O", 0.4679, 0.8583, 0.668], ["O", 0.3635, 0.3118, 0.8774], ["Sc", 0.9283, 0.3405, 0.8602], ["O", 0.0812, 0.6315, 0.4805], ["Sc", 0.1246, 0.3194, 0.6106], ["O", 0.6574, 0.2575, 0.5236], ["O", 0.5639, 0.5729, 0.5656], ["O", 0.2641, 0.1094, 0.9516], ["Sc", 0.9267, 0.4673, 0.577]]}, "definitions": "The barrier for holes is the channel's valence edge less the insulator's, and that for electrons is the insulator's conduction edge less the channel's. By our own rule, the glass's valence edge passes over one filled level for every 20 anions, which in oxides usually puts it 0.2 to 0.7 eV under the highest, and with nitrogen can put it further. Its conduction edge passes over up to as many empty levels that are spread over fewer than ten atoms.", "run_times": ["r²SCAN and HSE06 on the channel's crystal in our DFT code (8 atoms): 118 s on 16 vCPUs (AMD EPYC).", "melt, quench and vibrations of the glass with PET-MAD, 6 runs (108 atoms): 1,023 to 1,347 s each on 4 vCPUs (Intel Xeon).", "r²SCAN relaxation of the glass in our DFT code, 6 runs (108 atoms): 122 to 393 s each on 16 vCPUs (Intel Xeon).", "levels of the glass in our DFT code, once with HSE06 and twice with dielectric-dependent PBE0, 6 runs (108 atoms): 282 to 488 s each on 16 vCPUs (AMD EPYC, Intel Xeon).", "melt and quench of the insulator on the channel with PET-MAD, 10 runs (256 atoms): 795 to 1,354 s each on 16 vCPUs (Intel Xeon).", "r²SCAN relaxation of the stack in our DFT code, 10 runs (256 atoms): 349 to 762 s each on 16 vCPUs (Intel Xeon)."]}